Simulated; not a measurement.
{"guest": "N", "face": "Ni(111)", "about": "N on the face and between the atoms under it. That bears on whether it gathers at the face of a growing film of Ni, or is buried in it.", "coverage": "2 N atoms in the cell, or 4.2 on each nm². One goes under the face while the others stay on their sites.", "method": "Plane-wave PAW DFT in VASP 6.6.1, with its usual datasets at 450 eV. rev-vdW-DF2 made the structures, from the proposals of the learned potential PET-MAD. RPBE, BEEF-vdW and r²SCAN+rVV10 are single points on those, with all lengths scaled to each one's own lattice. The face is an ideal one, in a small cell with no other defect, and energies are electronic unless they say otherwise. The slab is Ni54, 10.1 Å thick with its lowest 18 atoms held, in a cell of 0.48 nm² by 23.6 Å. Its k-mesh is 3×3 for structures and 5×5 for energies, which are extrapolated from a Gaussian smearing of 0.2 eV, and have a dipole correction. The slab is a ferromagnet in every run, and rev-vdW-DF2's nonlocal term has its form for spin. Against rev-vdW-DF2's, lengths are +1.8% in RPBE, +1.2% in BEEF-vdW, -0.6% in r²SCAN+rVV10. A depth is measured from the surface that a ball of radius 4 Å traces as it rolls over the film's nuclei. An atom is on the face where that is negative, shallow down to 2.15 Å, and deep from there to 4.3 Å.", "search": "PET-MAD relaxed 64 layers on the lone atom's sites, and DFT 2 of them. The layer is the lowest whose atoms all stay apart and on the face. The atom that goes under is PET-MAD's most weakly bound, among those whose removal moves no other by over 0.9 Å, if there are any. PET-MAD relaxed 212 starts of that atom, on the face and under it, and found 30 minima that leave the other atoms on their sites. DFT relaxed the lowest few of each zone. A zone's state is the lowest that ended there. Any structure in which whole planes of the film had slid was set aside, even if lower, since these values are for the unfaulted film. PET-MAD then tried 96 bands between near minima, and 48 pushes of the atom. A top is the highest saddle that DFT converged on the lowest route that was found between two states, and was followed down on both sides. A route may begin at any site on the face whose depth is less than −0.8 Å, since moves along the face are taken to be easier. A lower state or route may exist, and a hop this near the face needn't have the bulk's barrier.", "known_errors": ["Our check against measurements, mostly quoted ones, had only lone atoms in pure metals, with no halogen and only two on a lattice site. It added the interstitials' zero-point energies. For the deepest H's energy against the enthalpy of solution in the bulk, in 14 cases (H), rev-vdW-DF2 was off by a mean 0.11 eV (24% of their mean size), and by 21% in the changes between them, which met our mark. The first figure is 42% in RPBE, 52% in BEEF-vdW and 23% in r²SCAN+rVV10. For the face's state against the deepest, beside the enthalpy of segregation, in 15 cases (C, S, Si and H), rev-vdW-DF2 was off by a mean 0.29 eV (23% of their mean size), and by 56% in the changes between them, which missed our mark. The first figure is 25% in RPBE, 25% in BEEF-vdW and 30% in r²SCAN+rVV10. Those on a lattice site were off by 0.70 eV (50%) and 0.75 eV (79%), against measurements that we had marked beforehand as weak.", "For the barriers against measured ones, most of which are of diffusion in the bulk and were set beside the inner hop's, in 15 cases (C, H, N and O), rev-vdW-DF2 was off by a mean 0.24 eV (18% of their mean size), and by 34% in the changes between them, which missed our mark. The first figure is 17% in RPBE, 19% in BEEF-vdW and 19% in r²SCAN+rVV10.", "In random samples, the differences between a case's states and tops moved by a mean 0.01 eV (1% of their mean size) and at most 0.10 eV, in 174 cases, with two more k-points each way in rev-vdW-DF2. Lone atoms' formation energies then moved by a mean 0.01 eV (1% of their mean size) and at most 0.14 eV, in 171 cases. The Bader charges' grid wasn't tested.", "Our DFT code, a second code with its own datasets, differed on the energies between states and tops by a mean 0.02 eV (1% of their mean size) and at most 0.14 eV, in 122 cases, and in r²SCAN+rVV10 by a mean 0.02 eV (1% of their mean size) and at most 0.15 eV, in 122 cases. It didn't repeat the formation energies.", "On lattice sites, a larger slab moved those differences in rev-vdW-DF2 by a mean 0.11 eV (13% of their mean size) and at most 0.53 eV, in 18 cases, and the formation energies by a mean 0.09 eV (5% of their mean size) and at most 0.59 eV, in 20 cases.", "Between the atoms, a larger slab moved those differences in rev-vdW-DF2 by a mean 0.08 eV (4% of their mean size) and at most 0.37 eV, in 9 cases, and the formation energies by a mean 0.05 eV (4% of their mean size) and at most 0.20 eV, in 9 cases.", "With three times the starts, on the same potential, 1 of 119 states and 1 of 15 tops were new or over 0.05 eV lower."], "states": {"on the face": {"mean_formation_energy_eV": {"from": "NH3 less 3/2 H2, in the gas", "rev-vdW-DF2": 0.59, "RPBE": 0.97, "BEEF-vdW": 0.85, "r²SCAN+rVV10": 0.83, "range": "0.38 eV, 47% of their mean size", "signs": "agree"}, "in_rev-vdW-DF2": {"depth_Å": -1.23, "height_over_the_clean_face's_outermost_atoms_Å": 1.08, "nearest_neighbours_Å": {"Ni": [1.76, 1.76, 1.76]}, "nearest_other_guest_Å": 4.28, "bader_charge_e": -0.7, "largest_move_of_a_film_atom_Å": 0.1, "strain_energy_of_the_film_without_its_guests_on_the_structures_mesh_eV": 0.18, "change_of_the_cell's_moment_μB": -3.5, "wavenumbers_cm-1": "508 512 569", "it_and_its_neighbours_Å": "N 0.00 0.00 1.08; Ni 1.26 0.73 0.09; Ni 0.00 -1.45 0.09; Ni -1.26 0.73 0.09; N 3.70 -2.14 1.11"}}, "shallow": {"energy_over_that_on_the_face_eV": {"rev-vdW-DF2": 0.5, "RPBE": 0.68, "BEEF-vdW": 0.61, "r²SCAN+rVV10": 0.68, "range": "0.18 eV, 29% of their mean size", "signs": "agree"}, "in_rev-vdW-DF2": {"depth_Å": 0.72, "height_over_the_clean_face's_outermost_atoms_Å": -0.82, "nearest_neighbours_Å": {"Ni": [1.8, 1.81, 1.85, 1.87, 1.87, 1.88]}, "nearest_other_guest_Å": 3.27, "bader_charge_e": -0.97, "largest_move_of_a_film_atom_Å": 0.27, "strain_energy_of_the_film_without_its_guests_on_the_structures_mesh_eV": 0.62, "change_of_the_cell's_moment_μB": -4.2, "wavenumbers_cm-1": "539 557 575", "it_and_its_neighbours_Å": "N 0.00 0.00 -0.82; Ni 0.01 -1.51 0.16; Ni -1.33 0.77 0.14; Ni 1.31 0.74 0.27; Ni -1.25 -0.71 -2.01; Ni 1.29 -0.70 -1.98; Ni 0.02 1.49 -1.97; N 1.26 2.27 1.18"}}, "deep": {"energy_over_that_on_the_face_eV": {"rev-vdW-DF2": 0.76, "RPBE": 0.91, "BEEF-vdW": 0.86, "r²SCAN+rVV10": 0.93, "range": "0.17 eV, 20% of their mean size", "signs": "agree"}, "in_rev-vdW-DF2": {"depth_Å": 3.04, "height_over_the_clean_face's_outermost_atoms_Å": -2.94, "nearest_neighbours_Å": {"Ni": [1.83, 1.83, 1.83, 1.84, 1.84, 1.84]}, "nearest_other_guest_Å": 4.36, "bader_charge_e": -0.95, "largest_move_of_a_film_atom_Å": 0.26, "strain_energy_of_the_film_without_its_guests_on_the_structures_mesh_eV": 0.58, "change_of_the_cell's_moment_μB": -4.5, "wavenumbers_cm-1": "567 570 586", "it_and_its_neighbours_Å": "N 0.00 0.00 -2.94; Ni 0.00 -1.48 -1.86; Ni -1.28 0.74 -1.86; Ni 1.29 0.74 -1.87; Ni -1.28 -0.74 -4.03; Ni 0.00 1.49 -4.02; Ni 1.29 -0.74 -4.02; N -1.22 -0.71 1.19"}}}, "barriers": {"rates": "By transition-state theory for one atom, at kT/h over the highest in free energy of the top and the two states, with no tunnelling or count of equivalent paths. Only that atom vibrates, harmonically and as in rev-vdW-DF2, with modes under 50 cm⁻¹ raised to that. At a top it has the two modes across its own motion.", "°C": [200, 300, 400], "from the face to the shallow state": {"route": "PET-MAD's route has 4 saddles, of which DFT tried the highest 4. DFT tried the tops of 3 routes.", "inward": {"barrier_eV": {"rev-vdW-DF2": 0.98, "RPBE": 1.18, "BEEF-vdW": 1.06, "r²SCAN+rVV10": 1.1, "range": "0.20 eV, 19% of their mean size"}, "rev-vdW-DF2_zero_point_change_to_the_top_eV": -0.03, "rev-vdW-DF2_prefactor_at_300_°C_per_s": "8.8e+12", "log10_rate_constant_per_s": {"rev-vdW-DF2": [2.8, 4.6, 5.9], "RPBE": [0.6, 2.8, 4.4], "BEEF-vdW": [1.9, 3.9, 5.3], "r²SCAN+rVV10": [1.5, 3.6, 5.0], "range": [2.2, 1.8, 1.5]}}, "outward": {"barrier_eV": {"rev-vdW-DF2": 0.48, "RPBE": 0.5, "BEEF-vdW": 0.44, "r²SCAN+rVV10": 0.42, "range": "0.08 eV, 17% of their mean size"}, "rev-vdW-DF2_zero_point_change_to_the_top_eV": -0.03, "rev-vdW-DF2_prefactor_at_300_°C_per_s": "9.5e+12", "log10_rate_constant_per_s": {"rev-vdW-DF2": [8.2, 9.1, 9.7], "RPBE": [7.9, 8.9, 9.5], "BEEF-vdW": [8.6, 9.4, 9.9], "r²SCAN+rVV10": [8.9, 9.6, 10.2], "range": [1.0, 0.7, 0.7]}}, "top_in_rev-vdW-DF2": {"depth_Å": 0.44, "height_over_the_clean_face's_outermost_atoms_Å": -0.33, "nearest_neighbours_Å": {"Ni": [1.77, 1.78, 1.9, 1.93, 2.21, 2.21]}, "nearest_other_guest_Å": 3.39, "bader_charge_e": -0.94, "largest_move_of_a_film_atom_Å": 0.98, "strain_energy_of_the_film_without_its_guests_on_the_structures_mesh_eV": 1.71, "change_of_the_cell's_moment_μB": -3.6, "wavenumbers_cm-1": "422 687", "it_and_its_neighbours_Å": "N 0.00 0.00 -0.33; Ni 0.68 1.12 0.87; Ni -0.68 -1.60 0.04; Ni 0.58 -0.72 -1.99; Ni -1.80 0.59 0.02; Ni -0.59 1.39 -1.94; Ni 1.74 -1.31 0.04; N 0.62 3.05 1.03"}, "minima_on_its_two_sides_in_rev-vdW-DF2": {"outer": {"is": "shallow", "depth_Å": 0.1, "eV_against_the_top_on_the_structures_mesh": -0.15}, "inner": {"is": "with a further guest on another site", "depth_Å": 0.7, "eV_against_the_top_on_the_structures_mesh": -0.47}}}, "from the shallow state to the deep state": {"route": "PET-MAD's route has 5 saddles, of which DFT tried the highest 3. DFT tried the tops of 3 routes.", "inward": {"no_single_barrier_or_rate": "In rev-vdW-DF2 on the structures' mesh, the route passes a minimum 0.45 eV under this state, at a depth of -1.2 Å, from which it has to climb 2.39 eV. That minimum would hold the atom, and the top's height wouldn't give the time that this way takes.", "top_over_this_state_eV": {"rev-vdW-DF2": 1.96, "RPBE": 1.78, "BEEF-vdW": 1.81, "r²SCAN+rVV10": 2.03, "range": "0.25 eV, 13% of their mean size"}}, "outward": {"barrier_eV": {"rev-vdW-DF2": 1.7, "RPBE": 1.55, "BEEF-vdW": 1.57, "r²SCAN+rVV10": 1.79, "range": "0.24 eV, 15% of their mean size"}, "rev-vdW-DF2_zero_point_change_to_the_top_eV": -0.01, "rev-vdW-DF2_prefactor_at_300_°C_per_s": "7.2e+12", "log10_rate_constant_per_s": {"rev-vdW-DF2": [-5.1, -2.0, 0.3], "RPBE": [-3.6, -0.7, 1.3], "BEEF-vdW": [-3.8, -0.9, 1.2], "r²SCAN+rVV10": [-6.1, -2.8, -0.4], "range": [2.5, 2.1, 1.7]}}, "top_in_rev-vdW-DF2": {"depth_Å": 1.89, "height_over_the_clean_face's_outermost_atoms_Å": -2.12, "nearest_neighbours_Å": {"Ni": [1.69, 1.7, 1.7, 1.93]}, "nearest_other_guest_Å": 4.31, "bader_charge_e": -0.84, "largest_move_of_a_film_atom_Å": 0.28, "strain_energy_of_the_film_without_its_guests_on_the_structures_mesh_eV": 1.3, "change_of_the_cell's_moment_μB": -4.9, "wavenumbers_cm-1": "776 793", "it_and_its_neighbours_Å": "N 0.00 0.00 -2.12; Ni 1.46 0.84 -1.96; Ni -0.01 -1.69 -2.01; Ni -1.47 0.84 -2.01; Ni -0.04 -0.02 -0.18; N 2.46 1.42 1.13"}, "minima_on_its_two_sides_in_rev-vdW-DF2": {"outer": {"is": "shallow", "depth_Å": 1.46, "eV_against_the_top_on_the_structures_mesh": -0.99}, "inner": {"is": "deep", "depth_Å": 2.98, "eV_against_the_top_on_the_structures_mesh": -1.6}}}}, "run_times": ["rev-vdW-DF2 single points on a crystal at several volumes in VASP (1 atoms): 356 s on 16 vCPUs (AMD EPYC).", "RPBE single points on a crystal at several volumes in VASP (1 atoms): 41 s on 16 vCPUs (AMD EPYC).", "BEEF-vdW single points on a crystal at several volumes in VASP (1 atoms): 380 s on 16 vCPUs (AMD EPYC).", "r²SCAN+rVV10 single points on a crystal at several volumes in VASP (1 atoms): 106 s on 16 vCPUs (AMD EPYC).", "a search with the learned potential PET-MAD, 9 runs (54 to 56 atoms): 3 to 4,172 s each on 16 vCPUs (AMD EPYC, Intel Xeon).", "rev-vdW-DF2 relaxation of a slab in VASP, with the learned potential PET-MAD choosing the steps, 15 runs (54 to 56 atoms): 1,314 to 2,920 s each on 16 vCPUs (AMD EPYC, Intel Xeon).", "rev-vdW-DF2 single point on a slab in VASP, with Bader's charges by critic2, 11 runs (54 to 56 atoms): 1,273 to 4,289 s each on 16 vCPUs (AMD EPYC, Intel Xeon).", "RPBE, BEEF-vdW and r²SCAN+rVV10 single points on a slab in VASP, 6 runs (54 to 56 atoms): 9,041 to 14,018 s each on 16 vCPUs (AMD EPYC, Intel Xeon).", "rev-vdW-DF2 test for spin, force constants of a guest, and single point without it in VASP, 5 runs (56 atoms): 3,177 to 3,976 s each on 16 vCPUs (AMD EPYC, Intel Xeon).", "rev-vdW-DF2 search for a saddle in VASP, with the learned potential PET-MAD choosing the steps, 11 runs (56 atoms): 2,901 to 6,848 s each on 16 vCPUs (AMD EPYC, Intel Xeon).", "rev-vdW-DF2 relaxations from a saddle's two sides in VASP, with the learned potential PET-MAD choosing the steps, 3 runs (56 atoms): 5,754 to 12,497 s each on 16 vCPUs (AMD EPYC, Intel Xeon).", "rev-vdW-DF2 band between two minima in VASP, with the learned potential PET-MAD choosing the steps (56 atoms): 17,483 s on 32 vCPUs (AMD EPYC).", "rev-vdW-DF2 relaxation of a molecule, and its single points in four functionals, in VASP, 2 runs (2 to 4 atoms): 132 to 197 s each on 16 vCPUs (AMD EPYC, Intel Xeon)."]}